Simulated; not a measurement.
{"series": "H_ad in monolayer WS₂", "what_changes": "the biaxial strain", "about": "These values are gathered from the members' own records, and the series may have further members that aren't given here. A pair of members is compared in the methods that have both. The methods disagree on it if two put it in opposite orders, each by more than any stated margin, and it's otherwise too close to tell if one is within that margin. Signs are counted likewise. A percentage is null where the mean size is within the margin. Agreement between methods doesn't show that they're right.", "quantities": [{"quantity": "the neutral defect's formation energy, with every element from its own phase, in eV", "methods_and_checks": ["Plane-wave DFT, of single defects or pairs in free-standing monolayers, in cells of 72 to 252 sites at Γ, with no spin–orbit coupling. Each charge's lowest shape and spin was searched for, and charged cells are corrected to a lone defect. HSE06, r²SCAN+rVV10 and rev-vdW-DF2 are relaxed on their own lattices. The screened hybrid, whose exact exchange follows the sheet's screening, is a single point on HSE06's structure. X_Y is X on a site of Y, v a vacancy, ad an adatom and i an interstitial. The levels missed their lab check, by about 15% of the gap against 12 that were measured on substrates, and ordered those no better than chance. HSE06's type of doping was right in 24 of 26 cases. No formation energy was checked against a measurement."], "members": [{"member": "-2%", "HSE06": 1.97, "r²SCAN+rVV10": 1.9, "rev-vdW-DF2": 1.89}, {"member": "0%", "HSE06": 1.93, "r²SCAN+rVV10": 1.87, "rev-vdW-DF2": 1.88}, {"member": "+2%", "HSE06": 1.86, "r²SCAN+rVV10": 1.82, "rev-vdW-DF2": 1.84}, {"member": "+4%", "note": "A carrier spreads over the cell, so this value depends on the cell's size. In r²SCAN+rVV10 it moves by +0.31 eV from Γ to the zone's boundary. At the charge 0 the same atoms were 0.1 eV lower as another defect, in HSE06, which isn't counted.", "HSE06": 1.65, "r²SCAN+rVV10": 1.58, "rev-vdW-DF2": 1.63}], "agreement": {"margin": 0.1, "all methods": {"on_each_member's_sign": {"agree": 4, "disagree": 0}, "on_each_pair's_order": {"agree": 3, "disagree": 0, "too_close_to_tell": 3}}, "r²SCAN+rVV10 against HSE06": {"on_each_member's_sign": {"agree": 4, "disagree": 0}, "on_each_pair's_order": {"agree": 3, "disagree": 0, "too_close_to_tell": 3}, "mean_difference": -0.06, "mean_absolute_difference_as_percent_of_the_mean_size": 3.2, "mean_absolute_difference_in_changes_between_members_as_percent_of_their_mean_size": 9.7}, "rev-vdW-DF2 against HSE06": {"on_each_member's_sign": {"agree": 4, "disagree": 0}, "on_each_pair's_order": {"agree": 3, "disagree": 0, "too_close_to_tell": 3}, "mean_difference": -0.0425, "mean_absolute_difference_as_percent_of_the_mean_size": 2.3, "mean_absolute_difference_in_changes_between_members_as_percent_of_their_mean_size": 20.4}}}, {"quantity": "the (+1/0) level, in eV above the middle of each method's own gap", "methods_and_checks": ["Plane-wave DFT, of single defects or pairs in free-standing monolayers, in cells of 72 to 252 sites at Γ, with no spin–orbit coupling. Each charge's lowest shape and spin was searched for, and charged cells are corrected to a lone defect. HSE06, r²SCAN+rVV10 and rev-vdW-DF2 are relaxed on their own lattices. The screened hybrid, whose exact exchange follows the sheet's screening, is a single point on HSE06's structure. X_Y is X on a site of Y, v a vacancy, ad an adatom and i an interstitial. The levels missed their lab check, by about 15% of the gap against 12 that were measured on substrates, and ordered those no better than chance. HSE06's type of doping was right in 24 of 26 cases. No formation energy was checked against a measurement."], "members": [{"member": "-2%", "note": "HSE06's gap is 2.55 eV. At the charge +1 the same atoms were 0.3 eV lower as another defect, in r²SCAN+rVV10's rough search, which isn't counted.", "HSE06": -0.09, "screened hybrid": -0.12, "r²SCAN+rVV10": -0.12, "rev-vdW-DF2": -0.13}, {"member": "0%", "note": "HSE06's gap is 2.36 eV. At the charge +1 the same atoms were 0.2 eV lower as another defect, in r²SCAN+rVV10's rough search, which isn't counted.", "HSE06": 0.09, "screened hybrid": 0.06, "r²SCAN+rVV10": 0.05, "rev-vdW-DF2": -0.01}, {"member": "+2%", "note": "HSE06's gap is 1.87 eV. At the charge +1 the same atoms were 0.2 eV lower as another defect, in r²SCAN+rVV10's rough search, which isn't counted.", "HSE06": 0.23, "screened hybrid": 0.19, "r²SCAN+rVV10": 0.15, "rev-vdW-DF2": 0.15}, {"member": "+4%", "note": "HSE06's gap is 1.38 eV. A carrier spreads over the cell, so this is a shallow, band-like level whose depth is mostly set by the cell's size, above all in the screened hybrid. In r²SCAN+rVV10 it moves by +0.31 eV from Γ to the zone's boundary. At the charge 0 the same atoms were 0.1 eV lower as another defect, in HSE06, which isn't counted.", "HSE06": 0.19, "screened hybrid": 0.19, "r²SCAN+rVV10": 0.08, "rev-vdW-DF2": 0.09}], "agreement": {"margin": 0.1, "all methods": {"on_each_member's_sign": {"agree": 1, "disagree": 0, "too_close_to_tell": 3}, "on_each_pair's_order": {"agree": 3, "disagree": 0, "too_close_to_tell": 3}}, "screened hybrid against HSE06": {"on_each_member's_sign": {"agree": 2, "disagree": 0, "too_close_to_tell": 2}, "on_each_pair's_order": {"agree": 4, "disagree": 0, "too_close_to_tell": 2}, "mean_difference": -0.025, "mean_absolute_difference_as_percent_of_the_mean_size": 16.7, "mean_absolute_difference_in_changes_between_members_as_percent_of_their_mean_size": 11.3}, "r²SCAN+rVV10 against HSE06": {"on_each_member's_sign": {"agree": 1, "disagree": 0, "too_close_to_tell": 3}, "on_each_pair's_order": {"agree": 3, "disagree": 0, "too_close_to_tell": 3}, "mean_difference": -0.065, "mean_absolute_difference_as_percent_of_the_mean_size": 43.3, "mean_absolute_difference_in_changes_between_members_as_percent_of_their_mean_size": 26.4}, "rev-vdW-DF2 against HSE06": {"on_each_member's_sign": {"agree": 1, "disagree": 0, "too_close_to_tell": 3}, "on_each_pair's_order": {"agree": 4, "disagree": 0, "too_close_to_tell": 2}, "mean_difference": -0.08, "mean_absolute_difference_as_percent_of_the_mean_size": 53.3, "mean_absolute_difference_in_changes_between_members_as_percent_of_their_mean_size": 18.9}}}, {"quantity": "the (0/-1) level, in eV above the middle of each method's own gap", "methods_and_checks": ["Plane-wave DFT, of single defects or pairs in free-standing monolayers, in cells of 72 to 252 sites at Γ, with no spin–orbit coupling. Each charge's lowest shape and spin was searched for, and charged cells are corrected to a lone defect. HSE06, r²SCAN+rVV10 and rev-vdW-DF2 are relaxed on their own lattices. The screened hybrid, whose exact exchange follows the sheet's screening, is a single point on HSE06's structure. X_Y is X on a site of Y, v a vacancy, ad an adatom and i an interstitial. The levels missed their lab check, by about 15% of the gap against 12 that were measured on substrates, and ordered those no better than chance. HSE06's type of doping was right in 24 of 26 cases. No formation energy was checked against a measurement."], "members": [{"member": "-2%", "note": "HSE06's gap is 2.55 eV.", "HSE06": 0.78, "screened hybrid": 0.79, "r²SCAN+rVV10": 0.76, "rev-vdW-DF2": 0.65}, {"member": "0%", "note": "HSE06's gap is 2.36 eV.", "HSE06": 0.93, "screened hybrid": 0.94, "r²SCAN+rVV10": 0.89, "rev-vdW-DF2": 0.72}, {"member": "+2%", "note": "HSE06's gap is 1.87 eV.", "HSE06": 1.03, "screened hybrid": 1.03, "r²SCAN+rVV10": 0.96, "rev-vdW-DF2": 0.82}, {"member": "+4%", "note": "HSE06's gap is 1.38 eV. A carrier spreads over the cell at one of the two charges, so this value depends on the cell's size. In r²SCAN+rVV10 it moves by +0.15 eV from Γ to the zone's boundary. At the charge -1, r²SCAN+rVV10 has another shape or spin than HSE06, and rev-vdW-DF2 starts from that. At the charge -1 the carrier is lower when spread over the cell in HSE06 and r²SCAN+rVV10, where a higher state that holds it is counted. At the charge 0 the same atoms were 0.1 eV lower as another defect, in HSE06, which isn't counted.", "HSE06": 1.15, "screened hybrid": 1.12, "r²SCAN+rVV10": 1.03, "rev-vdW-DF2": 0.94}], "agreement": {"margin": 0.1, "all methods": {"on_each_member's_sign": {"agree": 4, "disagree": 0}, "on_each_pair's_order": {"agree": 3, "disagree": 0, "too_close_to_tell": 3}}, "screened hybrid against HSE06": {"on_each_member's_sign": {"agree": 4, "disagree": 0}, "on_each_pair's_order": {"agree": 4, "disagree": 0, "too_close_to_tell": 2}, "mean_difference": -0.0025, "mean_absolute_difference_as_percent_of_the_mean_size": 1.3, "mean_absolute_difference_in_changes_between_members_as_percent_of_their_mean_size": 10.7}, "r²SCAN+rVV10 against HSE06": {"on_each_member's_sign": {"agree": 4, "disagree": 0}, "on_each_pair's_order": {"agree": 4, "disagree": 0, "too_close_to_tell": 2}, "mean_difference": -0.0625, "mean_absolute_difference_as_percent_of_the_mean_size": 6.4, "mean_absolute_difference_in_changes_between_members_as_percent_of_their_mean_size": 27.3}, "rev-vdW-DF2 against HSE06": {"on_each_member's_sign": {"agree": 4, "disagree": 0}, "on_each_pair's_order": {"agree": 4, "disagree": 0, "too_close_to_tell": 2}, "mean_difference": -0.19, "mean_absolute_difference_as_percent_of_the_mean_size": 19.5, "mean_absolute_difference_in_changes_between_members_as_percent_of_their_mean_size": 19.8}}}]}